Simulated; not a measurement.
{"formula": "C22H27CoO6Ti", "space_group": "P1", "property": "refractive index and optical absorption", "method": {"name": "r²SCAN+rVV10 by independent particles, moved to HSE06's gap, without excitons, local fields, phonons or spin–orbit coupling", "program": "dft", "known_error": "In our tests on three crystals of molecules or rare-gas atoms the refractive index was 6 to 9% too high, partly because their relaxed cells are denser than the measured ones."}, "notes": ["The onsets rest on HSE06's gap, which is too narrow in such crystals, and leave out excitons, which lower a real edge and so take back much of that error, or reverse it. In our two tests, that gap lay 0.3 and 0.4 eV above the measured edge of absorption.", "Coordinates of k are in the reciprocal axes of the conventional cell.", "The remaining notes are on the crystal's structure and ground state.", "In a crystal of molecules, the gap in r²SCAN+rVV10 was typically 35 to 45% narrower than by G₀W₀ in our tests."], "caution": "Some of these results are doubtful; see the notes after them.", "structure": {"cell": {"a": 7.44, "b": 9.414, "c": 9.44, "alpha": 112.07, "beta": 97.01, "gamma": 112.53}, "sites": [["Ti", "1a", 0.0064, -0.0029, -0.0001], ["Co", "1a", 0.1245, 0.7388, 0.4232], ["H", "1a", 0.0555, 0.3291, 0.3117], ["H", "1a", 0.0846, 0.3611, 0.0542], ["H", "1a", 0.1222, 0.1651, 0.7793], ["H", "1a", 0.1616, 0.2623, 0.4396], ["H", "1a", 0.2257, 0.7778, 0.9491], ["H", "1a", 0.2738, 0.9721, 0.2551], ["H", "1a", 0.2905, 0.9772, 0.8], ["H", "1a", 0.389, 0.3, 0.3005], ["H", "1a", 0.3997, 0.3026, 0.0221], ["H", "1a", 0.4154, 0.4108, 0.8109], ["H", "1a", 0.4559, 0.6258, 0.8786], ["H", "1a", 0.5579, 0.5668, 1.0139], ["H", "1a", 0.551, 0.8547, 0.8274], ["H", "1a", 0.5807, 0.3996, 0.5918], ["H", "1a", 0.5754, 0.5968, 0.6311], ["H", "1a", 0.6068, 0.9823, 0.4152], ["H", "1a", 0.6277, 0.9138, 0.1438], ["H", "1a", 0.7268, 0.1693, 0.0809], ["H", "1a", 0.7393, 0.2444, 0.3767], ["H", "1a", 0.7243, 0.3522, 0.8155], ["H", "1a", 0.7725, 0.8216, 0.2045], ["H", "1a", 0.8078, 0.5843, 0.629], ["H", "1a", 0.7981, 0.8517, 0.6424], ["H", "1a", 0.8582, 0.0151, 0.4848], ["H", "1a", 0.8744, 0.5335, 1.0066], ["H", "1a", 0.9126, 0.3119, 0.5628], ["H", "1a", 0.9635, 0.5147, 0.8376], ["C", "1a", -0.0037, 0.126, 0.8257], ["C", "1a", 0.0216, 0.2352, 0.3585], ["C", "1a", 0.1823, 0.665, 0.5571], ["C", "1a", 0.2303, 0.963, 0.5175], ["C", "1a", 0.2322, 0.6854, 0.2696], ["C", "1a", 0.2743, 0.915, 0.0053], ["C", "1a", 0.2999, 0.0173, 0.1663], ["C", "1a", 0.3025, 0.0193, 0.9257], ["C", "1a", 0.3554, 0.1892, 0.1894], ["C", "1a", 0.362, 0.191, 0.0427], ["C", "1a", 0.5257, 0.5463, 0.8901], ["C", "1a", 0.6682, 0.5404, 0.6619], ["C", "1a", 0.6929, 0.9629, 0.8491], ["C", "1a", 0.7197, 0.5881, 0.8403], ["C", "1a", 0.7596, 0.0313, 0.4032], ["C", "1a", 0.7592, 0.9393, 0.2332], ["C", "1a", 0.787, 0.1278, 0.9833], ["C", "1a", 0.8278, 0.4915, 0.8774], ["C", "1a", 0.8524, 0.2201, 0.4354], ["C", "1a", 0.8238, 0.9604, 0.7524], ["C", "1a", 0.8579, 0.6463, 0.3514], ["C", "1a", 0.9762, 0.2289, 0.9704], ["O", "1a", 0.2185, 0.6154, 0.6471], ["O", "1a", 0.3047, 0.1136, 0.579], ["O", "1a", 0.3088, 0.6569, 0.1697], ["O", "1a", 0.6812, 0.5884, 0.3092], ["O", "1a", 0.8549, 0.7697, 0.9326], ["O", "1a", 0.9454, 0.0625, 0.2232]], "relaxed_in": "r²SCAN+rVV10", "starting_structure": "a measured one from the Crystallography Open Database"}, "values": {"refractive_index_at_long_wavelengths": 1.77, "electronic_permittivity": 3.13, "refractive_index_at_589_nm": 1.82, "refractive_index_at_589_nm_by_polarisation": {"at 28° from c": 1.78, "at 37° from a": 1.82, "at 53° from b": 1.85}, "birefringence_at_long_wavelengths": 0.062, "birefringence_at_589_nm": 0.075, "abbe_number": 22, "onset_of_direct_absorption_at_1_per_μm_eV": 4.13, "onset_above_band_gap_eV": 0.93, "onset_of_direct_absorption_at_10_per_μm_eV": 4.45, "direct_absorption_at_589_nm_per_μm": 0, "efficiency_of_an_ideal_solar_cell_0.5_μm_thick_by_direct_absorption_percent": 0.7}, "ground_state": {"method": "r²SCAN+rVV10", "program": "dft", "energy_above_hull_meV_per_atom": 217, "magnetic_order": "none"}, "notes_on_the_results": {"notes": ["Every transition is moved up by 0.99 eV, which makes the least direct gap 3.21 eV, as in HSE06. That is also its band gap.", "The transition across r²SCAN+rVV10's least direct gap, at the zone-boundary point k = (0.5, 0, −0.5), is forbidden or nearly so: its Kane energy 2|p|²/m is under 0.01 eV. The first transition at that point whose mean Kane energy is 1 eV or more lies 1.83 eV higher.", "Direct absorption that is under 1 per μm, but can still matter in a thick piece, begins at the least direct gap of 3.21 eV.", "Some polarisation reaches 1 per μm at 3.30 eV, but from 3.65 to 3.93 eV none does, and only at 4.44 eV do they all. The first polarisation lies at 44° from a and the last at 49° from c, 52° apart. In between, the strongest absorption falls back to 0.00 per μm, at 3.79 eV.", "Up to 10 eV, the mean ε₂, smoothed by 0.1 eV, has 6 peaks, of which the lowest in energy and the most prominent are 1.3 at 4.7 eV, 6.7 at 5.8 eV, 3.0 at 7.1 eV and 1.8 at 8.3 eV.", "A weaker band lies below the main absorption, and the onset at 1 per μm may be either's.", "If this gap lies between the filled and the empty d levels of Co, HSE06 may overstate it, since in pyrite it sets such levels over 1 eV farther apart than GW does (Zhang and Jiang, 2021, Front. Chem. 9, 747972). The onsets would then be too high, and the index too low.", "The remaining notes are on the crystal's structure and ground state.", "Its volume ends 6% smaller than in the measured structure from which it began. The calculation leaves out thermal and zero-point expansion."]}, "run_times": {"this_property": ["HSE06 single point with band energies (57 atoms, 3×3×3 k-mesh, bands at 8 k-points): 37 s on 32 vCPUs (AMD EPYC).", "r²SCAN+rVV10 single point with independent-particle optics (57 atoms, 36 k-points, 234 bands, k·p interpolation between the k-points): 80 s on 16 vCPUs (AMD EPYC).", "r²SCAN+rVV10 single point with independent-particle optics (57 atoms, 36 k-points, 1 k-point for the optics, 83 empty bands): 57 s on 16 vCPUs (AMD EPYC).", "Together these used 56 vCPU-minutes."]}}